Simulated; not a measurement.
{"formula": "PbBr2", "space_group": "Pnma", "property": "refractive index and optical absorption", "method": {"name": "r²SCAN with spin–orbit coupling, by independent particles, with the shift that would give HSE06's gap without the coupling, and without excitons, local fields or phonons", "program": "dft", "known_error": "In our tests it missed 15 measured gaps of compounds of Tl, Pb or Bi by 0.4 eV on average, mostly too low, and eight refractive indices were 4% too high."}, "notes": ["Each transition is smeared by 0.1 eV, which limits how well an onset is placed.", "In our tests on five halides of Tl or Pb, HSE06's gap with the coupling was 0.4 to 1.0 eV narrower than the measured one.", "The remaining notes are on the crystal's structure and ground state.", "Without spin–orbit coupling, the gap in r²SCAN+rVV10 of a halide of Tl or Pb is typically about 10% too narrow.", "With spin–orbit coupling a gap in r²SCAN+rVV10 is usually too narrow, so it needn't be nearer the real one than the gap without."], "values": {"refractive_index_at_long_wavelengths": 2.42, "electronic_permittivity": 5.85, "refractive_index_at_589_nm": 2.59, "refractive_index_at_589_nm_by_polarisation": {"along a": 2.57, "along b": 2.63, "along c": 2.57}, "birefringence_at_long_wavelengths": 0.055, "birefringence_at_589_nm": 0.067, "abbe_number": 10, "onset_of_direct_absorption_at_1_per_μm_eV": 3.48, "onset_above_band_gap_eV": 0.09, "onset_of_direct_absorption_at_10_per_μm_eV": 3.57, "direct_absorption_at_589_nm_per_μm": 0, "efficiency_of_an_ideal_solar_cell_0.5_μm_thick_by_direct_absorption_percent": 1.3}, "measured": ["The measured band gap is 4.1 eV, below 8 K, by two-photon excitation spectroscopy, on a single crystal, taken here to be of the form with space group Pnma (Iwanaga and Hayashi, arXiv:cond-mat/0208320, 2002).", "The measured optical gap is about 3.97 eV, the peak of an exciton, below 8 K, from polarised reflection spectra, on a single crystal, taken here to be of the form with space group Pnma (Iwanaga et al., Physical Review B, 2000).", "A measured gap includes the effects of vibrations and of spin–orbit coupling, which usually narrow it, and an optical one is lower again by the exciton's binding. Where the gap is indirect, a value that isn't said to be direct or indirect may be the lowest direct gap.", "A measured optical gap includes the effect of vibrations, which usually narrow it, by as much as 1 eV in the widest gaps. The exciton's binding lowers it too, and only some calculations include that. It can lie above a calculated one where the gap is indirect or forbidden, or where it is read from a Tauc plot, which depends on the kind of transition that is assumed.", "Measured: refractive index 2.53 (white light)."], "structure": {"cell": {"a": 8.005, "b": 4.725, "c": 9.581}, "sites": [["Pb", "4c", 0.2344, 0.25, 0.0896], ["Br", "4c", 0.0172, 0.25, 0.8384], ["Br", "4c", 0.1419, 0.25, 0.4206]], "relaxed_in": "r²SCAN+rVV10", "starting_structure": "a calculated one from the Materials Project"}, "ground_state": {"method": "r²SCAN+rVV10", "program": "dft", "energy_above_hull_meV_per_atom": 0, "magnetic_order": "none"}, "notes_on_the_results": {"notes": ["Every transition is moved up by 0.48 eV, which without the coupling would make the least direct gap 4.18 eV, as in HSE06. The coupling narrows r²SCAN's least direct gap by 0.70 eV, to 3.00 eV, which the shift makes 3.48 eV. It narrows r²SCAN's band gap by 0.67 eV, and the same change turns the 4.06 eV in HSE06 into 3.38 eV.", "Up to 10 eV, the mean ε₂, smoothed by 0.1 eV, has peaks of 9.5 at 4.4 eV and 8.6 at 6.3 eV.", "Without the coupling, by the same functional and shift, absorption would reach 1 per μm at 4.18 eV, which is 0.12 eV above its band gap of 4.06 eV; the index at 589 nm would be 2.47; the Abbe number would be 14.9; a film's efficiency would be 0.0%."]}, "run_times": {"this_property": ["r²SCAN single point, 2 runs (12 atoms): 8 s (45 k-points) and 13 s (108 k-points) on 4 vCPUs (AMD EPYC).", "r²SCAN single point with band energies, 3 runs (12 atoms, 45 k-points): from 10 s to 15 s (both of those: bands at 77 k-points) on 16 vCPUs (AMD EPYC), summing to 37 s.", "r²SCAN single point with band energies (12 atoms, 45 k-points, bands at 30 k-points): 16 s on 4 vCPUs (AMD EPYC).", "HSE06 single point with band energies (12 atoms, 16 k-points, bands at 11 k-points): 29 s on 16 vCPUs (AMD EPYC).", "r²SCAN+SOC single point with band energies (12 atoms, 45 k-points, with a search for the band edges over many further k-points): 15 s on 16 vCPUs (AMD EPYC).", "r²SCAN+SOC single point with independent-particle optics (12 atoms, 72 k-points, 1,944-point k-mesh for the optics, 128 empty bands): 28 min on 32 vCPUs (AMD EPYC).", "r²SCAN single point with independent-particle optics (12 atoms, 72 k-points, 1,944-point k-mesh for the optics, 64 empty bands): 2.7 min on 16 vCPUs (AMD EPYC).", "r²SCAN single point with independent-particle optics (12 atoms, 54 k-points, 64 empty bands, k·p interpolation between the k-points): 3.7 min on 4 vCPUs (AMD EPYC).", "Together these used 16 vCPU-hours."]}}